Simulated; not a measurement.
{"molecule": "AlH2(iBu)", "what": "The cross section and rate for the ionisation of dihydrido(isobutyl)aluminium by electrons, with its polarisability, in the gas", "formula": "C4H11Al", "ligands": {"iBu": "isobutyl"}, "about": "Each species is calculated as one molecule in vacuum, in its lowest form found. Molecules are chosen to fill series, and some have never been made.", "series": ["The ions of MH2(iBu), in the gas", "The ions of Al(iBu)X2, in the gas", "The ions of AlH2X, in the gas", "The ions of AlHₙ(iBu), in the gas", "The ions of AlH₃₋ₙ(iBu)ₙ, in the gas"], "method": {"structure": "The lowest form found of the neutral, a singlet, from starts that the learned potential OrbMol-v2 proposed. It was relaxed in ωB97X-D3(BJ), in PySCF.", "cross_section": "The binary-encounter-Bethe (BEB) model of Kim and Rudd (Phys. Rev. A 50, 3954), a formula with no fitted constant, on the binding and kinetic energies of Hartree–Fock orbitals from PySCF 2.15.1. Those are in def2-TZVP. The level with the largest share (98%) of the orbital that ωB97X-D3(BJ)'s ion lacks is moved to ωB97M-V's vertical ionisation energy, as is any that lies above that, and the others keep Hartree–Fock's energies, which are often too deep. The rates depend strongly on those levels, so they're rougher than the peak. It's the total over all the ions that a collision gives, but leaves out excitation followed by autoionisation. Orbitals of like energies are listed together. Atoms beyond Ne have that basis uncontracted, and SBKJC core potentials, after Huo and Kim (Chem. Phys. Lett. 319, 576). Ionisation from those cores is left out.", "on_G₀W₀'s_levels": "The same sum, on ωB97X-D3(BJ)'s orbitals in that basis, with their binding energies from PySCF's G₀W₀ (density-fitted, by analytic continuation), and with no level moved. Each estimates a band of the photoelectron spectrum, without spin–orbit coupling, though beyond about 20 eV a real band often breaks up into satellites. Levels that DFT puts deeper than 40 eV only keep DFT's energies, and are marked so. A level's make-up is Löwdin's, in the free atoms' orbitals.", "dipole_and_polarisability": "ωB97M-V without its VV10 term, in PySCF, with all electrons in x2c-TZVPPall and diffuse functions. The polarisability is the electronic part alone, from the dipole in small static fields."}, "checks_against_measurements": ["On 13 measured peak cross sections of main-group molecules (etchants, CO2 and halides of Si, Ga, Ge and Sn), BEB on Hartree–Fock's levels is off by a mean of 1.54 Å² (20.6%), and it misses the limits that were set beforehand (20% in values, 50% in their differences, and 85% of those with the right sign). Its mean signed error is -9.8%, and its largest is 3.71 Å². Its differences between related molecules are 38% off, and 10 of the 11 that are clearly not zero have the right sign. On those 13, BEB on G₀W₀'s levels is off by 22.7%, and misses the limits too. On 7 more (alcohols, oxides of nitrogen and C2H2), which are too few to judge, the two are off by 12.5% and 20.6%, or 16.1% and 19.5% with a rough value for SiMe4.", "The rates, and the cross sections away from the peak, aren't checked.", "On 240 measured photoelectron bands up to 20 eV, of 50 small closed-shell molecules with no metal (matched in order), G₀W₀ is off by a mean of 0.24 eV (1.6%) and at most 1.0 eV, which passes the limit of 3% that was set beforehand. On 58 measured first bands of closed shells, many with heavy atoms, G₀W₀ is off by a mean of 0.15 eV (1.3%) and at most 0.5 eV, which passes the limit of 3% that was set beforehand. Radicals' aren't checked.", "On 16 measured polarisabilities (of hydrides, halides, three metallocenes and OsO4), ωB97M-V is off by a mean of 0.31 Å³ (3.6%), which passes the limit of 6% that was set beforehand, as do its trends. It had no case like this one, so this counts as unchecked."], "vertical_ionisation_energy_eV": {"ωB97M-V": 9.66, "PBE0-D3(BJ)": 9.42, "r²SCAN-D4": 9.27, "B2GP-PLYP-D3(BJ)": 9.65, "CCSD(T)": 9.78}, "Hartree–Fock_orbitals_[binding_eV,kinetic_eV,electrons]": [[10.5, 26.0, 2, "moved to the ionisation energy"], [11.4, 14.5, 2], [12.6, 33.4, 4], [13.3, 27.4, 2], [13.8, 27.9, 2], [14.6, 26.6, 2], [14.7, 12.6, 2], [16.0, 25.4, 4], [17.2, 23.4, 2], [20.6, 32.7, 2], [25.0, 34.3, 4], [29.3, 34.4, 2], [305.1, 435.9, 8]], "BEB_cross_section_Å²": {"10 eV": 0.054, "12 eV": 0.477, "15 eV": 1.95, "20 eV": 5.48, "30 eV": 10.4, "50 eV": 14.1, "70 eV": 14.7, "100 eV": 14.0, "200 eV": 10.8, "500 eV": 6.21, "1000 eV": 3.73}, "its_peak": {"eV": 69, "Å²": 14.7}, "BEB_rate_coefficient_for_Maxwellian_electrons_m³_per_s": {"kT = 2 eV": {"value": 3.2e-16, "with_the_methods'_highest_and_lowest_ionisation_energies": [3.1e-16, 3.7e-16]}, "kT = 3 eV": {"value": 2.8e-15, "with_the_methods'_highest_and_lowest_ionisation_energies": [2.7e-15, 3e-15]}, "kT = 5 eV": {"value": 1.9e-14, "with_the_methods'_highest_and_lowest_ionisation_energies": [1.9e-14, 2e-14]}, "kT = 10 eV": {"value": 1e-13, "with_the_methods'_highest_and_lowest_ionisation_energies": [1e-13, 1.1e-13]}}, "on_G₀W₀'s_levels": {"G₀W₀_levels_[binding_eV,kinetic_eV,electrons,make-up]": [[10.0, 26.6, 2, "55% C 2p, 27% H 1s"], [11.0, 15.0, 2, "64% H 1s, 27% Al 3p"], [11.9, 34.0, 4, "72% C 2p, 24% H 1s"], [12.5, 27.9, 2, "55% C 2p, 40% H 1s"], [13.1, 28.6, 2, "57% C 2p, 42% H 1s"], [13.8, 27.2, 2, "60% C 2p, 37% H 1s"], [14.0, 13.0, 2, "44% H 1s, 34% Al 3s"], [15.0, 25.8, 4, "67% C 2p, 27% H 1s"], [16.0, 23.8, 2, "68% C 2p, 25% H 1s"], [18.6, 33.2, 2, "35% C 2p, 32% H 1s"], [21.7, 34.8, 2, "48% C 2s, 28% H 1s"], [22.4, 35.5, 2, "48% C 2s, 34% H 1s"], [25.3, 35.0, 2, "64% C 2s, 21% H 1s"], [279.2, 435.5, 8, "99% C 1s", "DFT's"]], "BEB_cross_section_Å²": {"10 eV": 0.00196, "12 eV": 0.469, "15 eV": 2.35, "20 eV": 6.34, "30 eV": 11.7, "50 eV": 15.5, "70 eV": 16.0, "100 eV": 15.2, "200 eV": 11.7, "500 eV": 6.66, "1000 eV": 3.99}, "its_peak": {"eV": 67, "Å²": 16.0}, "BEB_rate_coefficient_for_Maxwellian_electrons_m³_per_s": {"kT = 2 eV": 3.5e-16, "kT = 3 eV": 3.2e-15, "kT = 5 eV": 2.2e-14, "kT = 10 eV": 1.2e-13}, "agreement": "Its first level, at 9.99 eV, is 3% above ωB97M-V's vertical ionisation energy. Its peak is 9% above that on Hartree–Fock's levels, and its rate at kT = 3 eV is 15% above theirs."}, "in_ωB97M-V": {"dipole_moment_D": 1.02, "mean_polarisability_Å³": 11.9}, "atoms_in_ωB97X-D3(BJ)_Å": "Al 0.000 0.000 0.000; H -1.295 0.253 -0.888; H 0.375 -1.501 0.366; C 3.325 0.458 0.677; C 2.291 1.290 1.442; C 1.919 0.618 2.767; C 1.042 1.550 0.581; H 3.610 0.947 -0.269; H 4.242 0.310 1.269; H 2.924 -0.543 0.435; H 2.761 2.261 1.684; H 1.189 1.222 3.329; H 1.473 -0.378 2.592; H 2.803 0.474 3.409; H 1.317 2.114 -0.331; H 0.344 2.225 1.116", "run_times": ["ωB97X-D3(BJ) relaxations of a neutral species, with its vibrations, and its single points in four functionals and with spin–orbit coupling, and its ions at that structure, its Hartree–Fock orbitals and its dipole in small fields, in PySCF (16 atoms): 504 s on 4 vCPUs (AMD EPYC).", "ωB97X-D3(BJ) single points of a neutral and its cation, with the neutral's Hartree–Fock orbitals and G0W0 levels, in PySCF (16 atoms): 59 s on 4 vCPUs (Intel Xeon)."]}